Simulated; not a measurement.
{"formula": "Zr4CP2N", "space_group": "P-3m1", "property": "optical response and colour of a metal", "method": {"name": "r²SCAN", "program": "dft", "known_error": "In our tests on 21 metals, its reflectance near 633 nm missed the measured one by 4 percentage points in the median, but by 19 to 28 in copper, TiN and AuAl₂, and in an earlier test by 38 in VN."}, "notes": ["The spectrum is that of independent particles, without local fields or spin–orbit coupling. The free electrons' damping isn't calculated, but taken as 0.1 eV. The transitions between bands are smeared by 0.1 eV, and their lifetimes, which would smooth peaks and dips, are left out.", "A reflectance is a flat surface's at normal incidence, and the colour is that of its mirror reflection in daylight. They and ε are means over polarisations. The film is free-standing and has that mean ε, and the sunlight is AM1.5G. The sphere is far smaller than the wavelength, and a value for a range is a mean over photon energy.", "The lowest plasmon is taken as the first energy at which ε₁ rises through zero with an ε₂ under 2, or under 5 if that zero is sharp. The strongest peak of energy loss can lie far higher. Over 8 eV ε₁ often grazes zero, so the plasmon can be many eV wide, and another zero could have counted. Its energy hasn't been tested against measurement."], "structure": {"cell": {"a": 3.443, "c": 12.084}, "sites": [["Zr", "2d", "1/3", "2/3", 0.1051], ["Zr", "2d", "1/3", "2/3", 0.3982], ["C", "1a", 0, 0, 0], ["P", "2d", "1/3", "2/3", 0.7463], ["N", "1b", 0, 0, 0.5]], "relaxed_in": "r²SCAN", "starting_structure": "a calculated one from the Open Quantum Materials Database"}, "values": {"unscreened_plasma_energy_of_free_electrons_eV": 3.67, "least_unscreened_plasma_energy_over_polarisations_eV": 2.31, "polarisation_of_plasmon_and_onset": "across c", "lowest_plasmon_eV": 19.15, "interband_onset_eV": null, "reflectance_percent": {"450 nm": 46, "550 nm": 45, "633 nm": 49, "650 nm": 51}, "permittivity_at_633_nm": {"ε1": 3.3, "ε2": 16}, "interband_ε2": {"0.5 eV": 26, "0.75 eV": 16, "1 eV": 23, "1.25 eV": 25, "1.5 eV": 23, "2 eV": 15, "3 eV": 12, "5 eV": 8.8}, "colour_CIELAB": {"L*": 74, "a*": 1, "b*": 0, "C*": 1}, "sunlight_absorbed_by_an_opaque_piece_percent": 48, "daylight_through_a_10_nm_film_percent": 27, "width_of_hyperbolic_range_eV": 0.06, "absorption_of_a_small_sphere_in_water_um2_per_um3": {"400 to 700 nm": 15, "700 to 1350 nm": 5.3}, "mean_interband_ε2_from_800_to_2500_nm": 21}, "ground_state": {"method": "r²SCAN", "program": "dft", "energy_above_hull_meV_per_atom": 96, "magnetic_order": "none"}, "notes_on_the_results": {"notes": ["The free electrons' plasma energy is 3.67 eV (4.2 across c and 2.3 along c). The plasmon is given for light polarised across c, where the crystal conducts best. That polarisation's ε₁ first rises through zero at 0.91 eV, but with an ε₂ of 23 that is too damped to count as a plasmon. The lowest zero that is sharp, or has little loss, is the plasmon at 19.15 eV.", "Up to 8 eV, the mean ε₂ of the transitions between bands has a local peak of 25 at 1.2 eV. For light polarised across c, the ε₂ of the transitions between bands is already over 1 at 0.3 eV, the lowest energy that is looked at, so no onset is given. A clear window, in which it stays under 1 just above the plasmon, is looked for only where the plasmon lies under 5 eV.", "At 633 nm, by axis, ε is −1.3 + 12i across c and 12 + 23i along c. Depending on the polarisation, it reflects 48% across c and 51% along c, a contrast of 3 points.", "The absorption of a small sphere of it in water has no strong, clear peak between 0.5 and 5 eV, but rises to 49 μm² per μm³ by 5 eV. The sphere's plasmon needs ε₁ near −3.5 and a small ε₂.", "From 0.61 eV to 0.67 eV the crystal is hyperbolic: ε₁ is negative for one polarisation and positive for another, and in both larger in size than ε₂. The loss matters least at 0.64 eV, where ε is −28 + 22i across c and 16 + 12i along c. Its lower end is set by the positive ε₁, and just beyond it ε is 12 + 13i along c. Its upper end is set by the negative ε₁, and just beyond it ε is −21 + 21i across c."]}, "run_times": {"this_property": ["r²SCAN single point with independent-particle optics (8 atoms, 676 k-points, 92 bands, k·p interpolation between the k-points): 73 s on 4 vCPUs (Intel Xeon)."]}}